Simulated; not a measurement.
{"formula": "Cu2GeS3", "space_group": "Cc", "property": "point defect", "of": {"defect": "interstitial Ge"}, "method": {"name": "r²SCAN supercell at one k-point, searched from several starting structures in PBEsol, corrected for its size, and set against HSE06's band edges", "program": "VASP 6.6.1, with our DFT code for the band edges and the permittivity, and pydefect 0.10.1 for the correction", "known_error": "This sort of defect wasn't checked systematically, but donors' levels deeper than 0.1 eV were 0.4 eV from measured ones on average, and anion vacancies' 0.6 eV; formation energies were 0.5 eV off for Schottky and Frenkel pairs, nearly all in halides, and a like calculation of neutral oxygen vacancies was 0.8 eV off."}, "notes": ["Charges from +4 to 0 were calculated, in a supercell of 48 atoms whose images lie 9.8 Å apart. There, at one mean-value k-point, away from Γ, VASP relaxed 18 defect structures with PBEsol, and then, with r²SCAN, the best at each charge that the defect held. A relaxation stops, often at its first step in the second functional, once it is predicted to gain under 4 meV more in the first or 8 meV in the second, and that gain is counted. One that runs out of steps may have up to 50 meV left. The size correction (after Kumagai and Oba) uses a static permittivity of 10.9 to 13.5 by axis, from our DFT code's perturbation theory with r²SCAN. That functional gives this crystal a direct gap of only 0.43 eV, so the permittivity is a rough one, from a coarse k-mesh that avoids the points of high symmetry.", "Each charge's spin was chosen in PBEsol, at a k-point that splits degenerate levels, so a higher one may be the true one. Only its likeliest places were calculated, so a lower one may have been missed. Only the nearest neighbours are listed, so longer bonds may be left out.", "The remaining notes are on the crystal's structure and ground state.", "r²SCAN puts Cu's and Ag's filled d levels too high, so such a compound's gap is typically 0.6 to 1.1 eV too narrow, and can close."], "caution": "Some of these results are doubtful; see the notes after them.", "values": {"host_band_gap_eV": 1.19, "stable_charges": [0], "further_charges_may_be_stable": true, "transition_levels": [], "formation_energy_with_fermi_level_at_valence_band_top_eV": {"0": 3.15}, "formation_energy_with_fermi_level_in_mid_gap_eV": 3.15, "growth_for_these_energies": {"favours_the_defect": "most", "chemical_potentials_from_elements_at_0_K_eV": {"Ge": 0.0}, "in_equilibrium_with": ["the phases into which the crystal would decompose, in its place", "elemental Ge"]}}, "structure": {"cell": {"a": 6.423, "b": 11.211, "c": 6.443, "beta": 109.05}, "sites": [["Cu", "4a", 0, 0.0848, 0], ["Cu", "4a", 0.0043, 0.2521, 0.4993], ["Ge", "4a", 0.02, 0.4126, 0.0186], ["S", "4a", 0.3796, 0.0824, 0.1328], ["S", "4a", 0.3807, 0.2471, 0.6259], ["S", "4a", 0.384, 0.4155, 0.1243]], "relaxed_in": "r²SCAN", "starting_structure": "a calculated one from the Materials Project"}, "ground_state": {"method": "r²SCAN", "program": "our DFT code", "energy_above_hull_meV_per_atom": 9, "magnetic_order": "none"}, "notes_on_the_results": {"notes": ["Aligned by the mean electrostatic potential, HSE06's valence-band top lies 0.62 eV below r²SCAN's, and its conduction-band bottom 0.12 eV above r²SCAN's, whose gap is 0.45 eV with the supercell's settings. Unless it is said below, a deep level stays put while those edges move, so its depth changes by that edge's shift.", "At a charge of +2, it has 3 Cu at 2.39 Å, 5 S at 2.57 to 2.90 Å and 1 Ge at 2.73 Å. At a charge of 0, it has 3 Cu at 2.49 to 2.55 Å, 5 S at 2.54 to 3.02 Å and 1 Ge at 2.55 Å, and one S atom has moved 0.7 Å away from it.", "These energies put the crystal 9 meV per atom above its competing phases of other formulas, which is within the functional's error, so it is taken as level with them, which narrows the chemical potentials' range or fixes them.", "The following capture's numbers are only for information, and aren't settled, since the energy of one of its two charges isn't. At a charge of +2 the defect can capture an electron from the conduction-band bottom, which frees 0.61 eV. The atoms then move, by 5.0 amu^½ Å in mass-weighted distance, and give 0.42 eV to phonons, so the emission peaks at 0.19 eV. Of that relaxation, 0.07 eV is the correction for the cell's size, mostly for the ions' polarisation beyond it. The motion and its forces are only those within the cell. By the forces that set off that motion, the phonons' mean energy is 16 meV, and so the Huang–Rhys factor is 26. That makes the band 0.20 eV wide at half its height in the cold, and 0.35 eV at 300 K. The two states' parabolas cross 0.02 eV up, which is the classical barrier to capture without light. Any error in HSE06's gap passes into these energies. This capture is at the level (+2/+1), 0.58 eV above the valence-band top and 0.61 eV below the conduction-band bottom. That isn't among the levels above, since the state at a charge of +1 misses being stable by 0.00 eV where it comes nearest. In that state, with one unpaired electron and 48% of the atoms' spin on one Ge and three S, it has 3 Cu at 2.39 to 2.44 Å, 1 Ge at 2.56 Å and 4 S at 2.67 to 2.79 Å.", "No run was made at a negative charge, since the search stops where PBEsol shows no level of the defect's own for more electrons, so such a state isn't ruled out. Not every starting structure settled in the search for a distortion that traps an electron at a charge of +2, so a lower state at a charge of +1 may have been missed.", "At a charge of +2, but for the move of the valence-band top to HSE06's, holes are bound hardly more deeply than in the perfect crystal, if at all, and may lie on the host. So that charge isn't counted. Whether a charge more positive than 0 is stable isn't known, since that turns on an energy that this method can't give.", "These numbers aren't settled, and are only for information. With the Fermi level at the valence-band top, the formation energy came out at 2.00 eV at a charge of +2 and 2.58 eV at +1. Counted from the valence-band top, the runs put the level (+2/0) at 0.58 eV."]}, "run_times": {"this_property": ["Our DFT code, r²SCAN single point (12 atoms, 36 k-points): 11 s on 4 vCPUs (AMD EPYC).", "Our DFT code, HSE06 single point with band energies (12 atoms, 80 k-points, bands at 3 k-points): 2.4 min on 16 vCPUs (AMD EPYC).", "Our DFT code, r²SCAN single point with band energies (12 atoms, 100 k-points, bands at 4 k-points): 19 s on 4 vCPUs (AMD EPYC).", "Our DFT code, r²SCAN DFPT permittivity and Born charges with their ground state (12 atoms, 36 k-points): 2.9 min on 16 vCPUs (AMD EPYC).", "Our DFT code, r²SCAN DFPT Γ-point phonons with their ground state (12 atoms, 36 k-points): 16 min on 16 vCPUs (AMD EPYC).", "pydefect, finite-size charge corrections, 17 runs: 2 to 4 s each on 4 vCPUs (AMD EPYC), summing to 47 s.", "Its runs, timed or not, include those on the perfect crystal, and any on an element, but not those behind its hull of competing phases."]}}